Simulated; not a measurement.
{"formula": "Y2Ag3SnSe6", "space_group": "C2/m", "property": "plasma frequency and Fermi velocity", "method": {"name": "r²SCAN", "program": "The DFT code and BoltzTraP2 26.3.1", "known_error": "In our tests on 28 metals, its plasma frequencies missed the measured ones by 13% in the median and were mostly too high, most of all in the magnets Fe and FeSn, at 1.7 and 2.6 times the measured."}, "notes": ["BoltzTraP2 interpolated the bands from 205 irreducible k-points. The sums over the Fermi surface are at 300 K, without spin–orbit coupling. The plasma frequency is Drude's, unscreened. All electrons are taken to have one mean free path λ, which isn't calculated. Correlations that make electrons heavier are left out."], "caution": "The crystal's structure or ground state is in some doubt; see the notes after the results.", "structure": {"cell": {"a": 17.942, "b": 4.091, "c": 7.96, "beta": 100.83}, "sites": [["Ag", "2a", 0, 0, 0], ["Ag", "4i", 0.3262, 0, 0.6657], ["Y", "4i", 0.334, 0, 0.1665], ["Sn", "2c", 0, 0, 0.5], ["Se", "4i", 0.1627, 0, 0.5796], ["Se", "4i", 0.1706, 0, 0.0862], ["Se", "4i", 0.4992, 0, 0.2438]], "relaxed_in": "r²SCAN", "starting_structure": "a calculated one from the Alexandria database"}, "values": {"plasma_frequency_eV": 1.84, "rms_fermi_velocity_1e5_m_per_s": 4.01, "resistivity_times_mean_free_path_1e-16_ohm_m2": 61.4, "lowest_plasma_frequency_eV": 1.31, "highest_plasma_frequency_eV": 2.07, "resistivity_times_mean_free_path_along_best_axis_1e-16_ohm_m2": 48.9, "resistivity_times_mean_free_path_along_worst_axis_1e-16_ohm_m2": 107}, "ground_state": {"method": "r²SCAN", "program": "dft", "energy_above_hull_meV_per_atom": 47, "magnetic_order": "none"}, "notes_on_the_results": {"notes": ["The plasma frequency is 2.07 eV along b, 2.04 at 3° from c and 1.31 at 3° from the normal to the bc plane, with a root mean square of 1.84. On their own k-mesh, these sums have 0.19 states per eV and atom at the Fermi level.", "The resistivity times λ is 48.9 × 10⁻¹⁶ Ω m² at 3° from c, 52.6 along b and 107 at 3° from the normal to the bc plane, with a harmonic mean of 61.4.", "The remaining notes are on the crystal's structure and ground state.", "The crystal's relaxation moved far from the starting structure.", "The ground state's Fermi level lies about 0.8 eV below a gap of about 0.8 eV, with 1 hole between them for every 12 atoms."]}, "run_times": {"this_property": ["r²SCAN single point with band energies, 3 runs (12 atoms, 200 k-points): from 9 s (bands at 82 k-points) to 35 s (bands at 205 k-points) on 16 vCPUs, summing to 73 s.", "BoltzTraP2, band interpolation and Boltzmann transport, 2 runs (12 atoms, 2 bands): 2 s (82 irreducible k-points) and 2 s (205 irreducible k-points) on 4 vCPUs (AMD EPYC).", "Together these used 20 vCPU-minutes."]}}